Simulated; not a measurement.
{"formula": "Sc2CoB6", "space_group": "Pbam", "property": "Bader charges", "method": {"name": "r²SCAN, with Bader's analysis of the density", "program": "our DFT code", "known_error": "In our tests on over 100 crystals, our DFT code's and VASP's mean charges of an element differed by 0.01 e in the median, and by about 0.3 e at most, in perchlorates, where our DFT code's match a calculation with all the electrons."}, "notes": ["Sites are numbered by element in the order of the structure's list, and are given only where an element's atoms differ by 0.05 e or more.", "A Bader charge is not an oxidation state: in a salt it's usually smaller, and in an alloy it also counts how the atoms share the space.", "Our own script averages the atoms' charges, and gives any maximum of the density on a bond between two like atoms of a non-metal or metalloid to those atoms.", "Electrons between the atoms, as in an electride, count as an atom's unless the density has a maximum there.", "The remaining notes are on the crystal's structure and ground state.", "r²SCAN can give a metal moments that are too large, or that the real one lacks, and can choose the wrong order."], "values": {"mean_charges_e": {"Sc": 1.65, "Co": 0.26, "B": -0.59}, "charges_of_unlike_sites_e": {"Sc1": 1.6, "Sc2": 1.7, "B1": -0.58, "B2": -0.49, "B3": -0.76, "B4": -0.56, "B5": -0.57, "B6": -0.6}, "mean_basin_volumes_Å3": {"Sc": 9.1, "Co": 10.1, "B": 8.9}}, "structure": {"cell": {"a": 8.802, "b": 11.101, "c": 3.346}, "sites": [["Sc", "4g", 0.0559, 0.1291, 0], ["Sc", "4g", 0.1777, 0.4151, 0], ["Co", "4g", 0.1414, 0.6808, 0], ["B", "4h", 0.0166, 0.2885, 0.5], ["B", "4h", 0.0534, 0.5655, 0.5], ["B", "4h", 0.1031, 0.9724, 0.5], ["B", "4h", 0.1333, 0.8175, 0.5], ["B", "4h", 0.205, 0.2375, 0.5], ["B", "4h", 0.2504, 0.0808, 0.5]], "relaxed_in": "r²SCAN", "starting_structure": "a calculated one from the Open Quantum Materials Database"}, "ground_state": {"method": "r²SCAN", "program": "our DFT code", "energy_above_hull_meV_per_atom": 0, "magnetic_order": "ferromagnetic"}, "run_times": {"this_property": ["Our DFT code, r²SCAN single point with Bader charges (36 atoms, 288 k-points, spin-polarised): 2.4 min on 16 vCPUs (AMD EPYC)."]}}